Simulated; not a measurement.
{"formula": "NdAlO3", "space_group": "Pm-3m", "property": "orbital make-up of the electronic states", "method": {"name": "r²SCAN, with Löwdin's projections of the states", "program": "our DFT code", "known_error": "In our tests on 61 crystals, our DFT code and VASP agreed within 0.05 eV on a centre and 1 point on a share nine times in ten, but another choice of orbitals often changes a share by 10 to 60% of itself, and typically moves a centre by 0.1 eV, or by 0.3 for an early metal's d and 0.7 for a metal's p."}, "notes": ["Our DFT code projects the states on free atoms' orbitals, made orthogonal by Löwdin's method, and our own script averages over energy, so counts and shares are approximate.", "A shell's centre is the mean energy of the middle 80% of its filled states, over all its element's atoms, and its marks are the means around their 10% and 90% points. Its count includes its share of the bonds, so a formally empty shell has one too.", "What a shell has below the lowest energy that is counted, as in the 2s bands of N, O and F, is left out, so its count can be short.", "Energies are from the valence-band top, and states are counted down to −12 eV. A shell may have gaps between its marks, so its centre is a mean and needn't be a level. Weight in a distant band can pull a mark far out, and the centre too.", "The shares of the highest filled and the lowest empty state are means over any states that are degenerate with them. Those within 0.3 eV can differ, since a flatter band nearby can outweigh that state.", "The rest of the states lies in shells that aren't named, such as most elements' outer s, or in no orbital, as between the atoms. Most metals' empty p shells aren't projected on, so their neighbours' counts and shares take in part of that weight.", "The d shell of Nd is wide enough to take in part of the neighbours' states, so its weight in the filled states can be too high.", "The remaining notes are on the crystal's structure and ground state.", "A real form can lie above another if it is made at high pressure or temperature. DFT can also misrank two forms, as r²SCAN puts rutile above anatase, and hcp Co above bcc.", "Nd is calculated as trivalent, with its 4f electrons held in the core, so their moment and levels are left out. Its PAW file is pslibrary's, regenerated with an added f projector that was set by agreement with VASP.", "The gap in r²SCAN is usually too narrow, but the 4f levels that are left out, above all Pr's and Tb's, can really lie inside a wide gap, and make the real one narrower still."], "structure": {"cell": {"a": 3.746}, "sites": [["Nd", "1a", 0, 0, 0], ["Al", "1b", 0.5, 0.5, 0.5], ["O", "3c", 0, 0.5, 0.5]], "relaxed_in": "r²SCAN", "starting_structure": "a calculated one from the Materials Project"}, "values": {"filled_shells": {"Nd 5d": {"electrons_per_atom": 1.2, "centre_eV": -2.98, "lower_mark_eV": -5.0, "upper_mark_eV": -1.1}, "Al 3p": {"electrons_per_atom": 0.6, "centre_eV": -4.34, "lower_mark_eV": -5.9, "upper_mark_eV": -2.3}, "O 2p": {"electrons_per_atom": 5.1, "centre_eV": -2.56, "lower_mark_eV": -5.2, "upper_mark_eV": -0.7}}, "shares_within_0.3_eV_of_the_valence_band_top_percent": {"O 2p": 97, "Nd 5d": 3, "the rest": 1}, "shares_within_0.3_eV_of_the_conduction_band_bottom_percent": {"Nd 5d": 91, "O 2p": 2, "the rest": 7}, "shares_of_the_highest_filled_state_percent": {"O 2p": 99, "the rest": 1}, "shares_of_the_lowest_empty_state_percent": {"Nd 5d": 93, "the rest": 7}}, "ground_state": {"method": "r²SCAN", "program": "our DFT code", "energy_above_hull_meV_per_atom": 21, "magnetic_order_without_4f_moments": "none"}, "notes_on_the_results": {"notes": ["The remaining notes are on the crystal's structure and ground state.", "The crystal lies 21 meV per atom above another structure of this formula, one from the Materials Project in space group R-3c."]}, "run_times": {"this_property": ["Our DFT code, r²SCAN single point with density of states (5 atoms, 7×7×7 k-mesh, 15×15×15 k-mesh for the density of states): 6 s on 4 vCPUs (AMD EPYC)."]}}